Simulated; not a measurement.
{"formula": "InV9S12", "space_group": "R-3", "property": "relaxed structure and formation energy", "method": {"name": "r²SCAN", "program": "dft", "known_error": "On compounds other than oxides and halides in our tests, it missed measured formation enthalpies by 0.06 eV per atom and volumes by 1.6% on average. Its competing phases and elements may have used any of our builds. Put on one zero, their energies agreed within 0.13 meV per atom in nine of ten, but about one magnetic run in fifty ended in another state."}, "notes": ["A learned potential took the relaxation's first steps, and DFT finished it. No distortion of lower symmetry was looked for, except any that an order of spins or orbitals brings, so the crystal may be unstable against one.", "The hull is built from a list of measured and predicted phases of these elements, in the same method. Most of those were relaxed by a learned potential and then loosely by DFT, which in a few left the potential's cell as it was.", "In our tests the cohesive energies of 22 transition metals missed by 0.4 eV per atom on average, and a compound carries its elements' errors in proportion.", "A label such as In1 counts that element's sites, in the structure's order.", "The formation energy is relative to tetragonal In, bcc V and orthorhombic S₈.", "Our list of phases has no other structure of this formula, so none was compared.", "The relaxed crystal is itself among the listed phases, one from the Materials Project.", "A non-collinear magnetic order, of which none was calculated, may be lower.", "r²SCAN can choose the wrong magnetic order, or give one to a crystal that really has none."], "caution": "Some of these results are doubtful; see the notes after them.", "values": {"formation_energy_eV_per_atom": -1.218, "energy_above_hull_meV_per_atom": 36, "cohesive_energy_eV_per_atom": 4.85, "band_gap_eV": 0.21, "density_g_per_cm3": 4.08, "volume_Å3_per_atom": 17.71, "magnetic_order": "antiferromagnetic", "kind_of_order_is_decided_in_this_method": false, "net_moment_μB_per_formula_unit": 0.0, "dimensions_of_bonding": 3, "is_polar": false, "nearest_neighbours_Å": {"V–S": 2.37, "In–S": 3.21}, "neighbours": {"In1 and In2": "6 S at 3.21 to 3.23 Å", "V1, V2 and V3": "6 S at 2.37 to 2.52 Å and 4 V at 3.01 to 3.22 Å [VS₆ octahedron, angles 82 to 100°]", "S1": "6 V at 2.46 to 2.50 Å", "S2 and S3": "4 V at 2.39 to 2.52 Å and 1 In at 3.21 to 3.23 Å", "S4": "4 V at 2.37 to 2.48 Å"}, "lowest_mixture_of_other_formulas": [{"formula": "V3S4", "space_group": "C2/m", "share_of_atoms": 0.636, "formation_energy_eV_per_atom": -1.304, "structure_is_from": "the Materials Project"}, {"formula": "VS", "space_group": "Cmcm", "share_of_atoms": 0.273, "formation_energy_eV_per_atom": -1.319, "structure_is_from": "the Materials Project"}, {"formula": "InS", "space_group": "P6_3/mmc", "share_of_atoms": 0.091, "formation_energy_eV_per_atom": -0.707, "structure_is_by_analogy": true}], "energy_above_that_mixture_meV_per_atom": 36}, "structure": {"cell": {"a": 16.081, "c": 10.44}, "sites": [["In", "3a", 0, 0, 0], ["In", "3b", 0, 0, 0.5], ["V", "18f", 0.0497, 0.4584, 0.0847], ["V", "18f", 0.0545, 0.4595, 0.413], ["V", "18f", 0.0557, 0.4623, 0.7534], ["S", "18f", -0.0015, 0.6674, 0.0827], ["S", "18f", 0.0882, 0.8658, 0.5812], ["S", "18f", 0.0891, 0.8685, 0.9161], ["S", "18f", 0.0879, 0.8694, 0.2529]], "relaxed_in": "r²SCAN", "before_relaxation": {"source": "a calculated one from the Alexandria database", "space_group": "R-3", "cell": {"a": 15.851, "c": 9.691}, "sites": [["In", "3a", 0, 0, 0], ["In", "3b", 0, 0, 0.5], ["V", "18f", 0.045, 0.4647, 0.0833], ["V", "18f", 0.046, 0.4649, 0.4163], ["V", "18f", 0.0459, 0.465, 0.7506], ["S", "18f", 0.0001, 0.6669, 0.0834], ["S", "18f", 0.0802, 0.867, 0.5836], ["S", "18f", 0.0802, 0.8669, 0.916], ["S", "18f", 0.08, 0.8677, 0.2504]]}}, "notes_on_the_results": {"notes": ["Through its 6 S, each In shares edges with 6 V, and corners with 12 V. Through its 6 S, V1 shares faces with 2 V, edges with 1 In and 4 V, and corners with 8 V (V–S–V 127 to 141°). Through its 6 S, V2 shares faces with 2 V, edges with 4 V, and corners with 3 In and 8 V (V–S–V 127 to 141°). Through its 6 S, V3 shares faces with 2 V, edges with 1 In and 4 V, and corners with 1 In and 8 V (V–S–V 128 to 139°).", "The InS in the mixture lies 5 meV per atom below a measured form, which is in space group Pnnm (COD 1540925).", "The magnetic order is undecided, since the lowest states are too close to rank with confidence.", "In its magnetic order, a distortion strains the crystal by up to 0.4% and shifts atoms by up to 0.08 Å, which is averaged out in the structure that is given. Before that averaging, 1/3 of V3 has 6 S at 2.35 to 2.49 Å and 2/3 has 6 S at 2.36 to 2.53 Å; 1/3 of V1 has 6 S at 2.39 to 2.50 Å, 1/3 has 6 S at 2.37 to 2.55 Å and 1/3 has 6 S at 2.40 to 2.52 Å; 1/3 of V2 has 6 S at 2.40 to 2.47 Å, 1/3 has 6 S at 2.40 to 2.48 Å and 1/3 has 6 S at 2.37 to 2.51 Å.", "Whether the band gap is direct is left open, since the calculated cell is nearly 3 copies of a smaller one, whose bands it folds together.", "Calculated moments can open a gap as narrow as this crystal's in one that is really a metal, as r²SCAN's do in TaSe₂, though a real gap may also be wider."]}, "run_times": {"relaxation_and_ground_state": ["The learned potential PET-OMat, first guess at the structure, which DFT may not use (44 atoms): 10 s on 4 vCPUs (Intel Xeon).", "r²SCAN single point, 94 runs: from 15 s (44 atoms, 54 k-points, light settings) to 5.5 min (44 atoms, 54 k-points, spin-polarised, light settings) on 16 vCPUs, summing to 2.7 h.", "r²SCAN relaxation, 16 runs (44 atoms, spin-polarised): from 46 s (4×4×4 k-mesh, 2 steps) to 9.8 min (4×4×4 k-mesh, 10 steps) on 16 vCPUs (Intel Xeon), summing to 72 min.", "r²SCAN single point with band energies, 2 runs (44 atoms, 4×4×4 k-mesh, spin-polarised): 2.8 min (bands at 32 k-points) and 7.0 min (bands at 124 k-points) on 16 vCPUs (Intel Xeon).", "Together these used 64 vCPU-hours."]}}